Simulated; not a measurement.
{"formula": "PdPtS2", "space_group": "Pmmm", "property": "infrared spectrum", "method": {"name": "r²SCAN, from the harmonic vibrations at Γ and the Born charges", "program": "dft", "known_error": "In our tests of r²SCAN on 200 measured infrared and Raman lines of 41 crystals, half of the frequencies were within 1.6% and nine in ten within 7%, soft ones worst, but no intensity was compared with a measurement."}, "notes": ["Only a few kinds of bond are examined in naming a mode's motion, so it may also stretch others.", "The lines are at their harmonic, transverse frequencies. Stability away from Γ wasn't calculated. Intensities are areas, averaged over directions and for a mole of the formula as it's written. A relative one has the largest as 100, and is null where symmetry forbids the line. Brackets give the direction of the field that is absorbed. Only the main shares of the kinetic energy are given.", "The remaining notes are on the crystal's structure and ground state.", "The ground state's two gaps alone don't show whether spin–orbit coupling has inverted the bands."], "caution": "Some of these results are doubtful; see the notes after them.", "values": {"infrared_active_lines": 6, "strongest_line_cm-1": null}, "structure": {"cell": {"a": 3.497, "b": 3.496, "c": 6.142}, "sites": [["Pd", "1a", 0, 0, 0], ["Pt", "1h", 0.5, 0.5, 0.5], ["S", "2s", 0.5, 0, 0.2523]], "relaxed_in": "r²SCAN", "starting_structure": "a calculated one from the Open Quantum Materials Database"}, "ground_state": {"method": "r²SCAN", "program": "dft", "energy_above_hull_meV_per_atom": 3, "magnetic_order": "none"}, "notes_on_the_results": {"notes": ["In r²SCAN the least direct gap is only 0.25 eV, under our limit of 0.3 eV, below which the response to a field may not be converged. So the spectrum's numbers are only as calculated, and none but the number of lines counts as a value.", "By symmetry, the optical modes are Ag + B2g + B3g, seen in Raman spectra alone; and 2B1u + 2B2u + 2B3u, seen in infrared spectra alone.", "The Born charges, as means over directions and each element's atoms, are 0.22 for Pd, −0.93 for Pt and 0.35 for S. A line's dipole needn't follow from the mean Born charges, since their principal values run from −1.24 to 1.29 for Pd and from −2.30 to 0.84 for Pt.", "Spin–orbit coupling may invert the bands, and these values, which leave it out, could then be far off.", "The remaining notes are on the crystal's structure and ground state.", "In r²SCAN, a gap as narrow as this crystal's is often half the real one, or less."]}, "run_times": {"this_property": ["r²SCAN DFPT Γ-point phonons, permittivity and Born charges with their ground state (4 atoms, 486 k-points, 2,250-point k-mesh for the density and further k-points of its own for the field's response): 40 s on 16 vCPUs (AMD EPYC)."]}}